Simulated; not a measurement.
{"formula": "FeRuIrGe", "space_group": "F-43m", "property": "Bader charges", "method": {"name": "r²SCAN, with Bader's analysis of the density", "program": "our DFT code", "known_error": "In our tests on over 100 crystals, our DFT code's and VASP's mean charges of an element differed by 0.01 e in the median, and by about 0.3 e at most, in perchlorates, where our DFT code's match a calculation with all the electrons."}, "notes": ["A Bader charge is not an oxidation state: in a salt it's usually smaller, and in an alloy it also counts how the atoms share the space.", "Our own script averages the atoms' charges, and gives any maximum of the density on a bond between two like atoms of a non-metal or metalloid to those atoms.", "Electrons between the atoms, as in an electride, count as an atom's unless the density has a maximum there.", "The values leave out spin–orbit coupling.", "The remaining notes are on the crystal's structure and ground state.", "r²SCAN puts the magnetic metals Cr, Fe and Co too low in energy beside many of their compounds, so one that has been made can seem unstable, most of all where that element is among its competing phases.", "The magnetic orders were compared without spin–orbit coupling, which is strong on Ru, and can change which is lowest.", "r²SCAN can give a metal moments that are too large, or that the real one lacks, and can choose the wrong order."], "values": {"mean_charges_e": {"Fe": 0.79, "Ru": -0.33, "Ir": -0.94, "Ge": 0.48}, "mean_basin_volumes_Å3": {"Fe": 9.4, "Ru": 15.2, "Ir": 17.8, "Ge": 11.8}}, "structure": {"cell": {"a": 6.004}, "sites": [["Fe", "4a", 0, 0, 0], ["Ru", "4c", 0.25, 0.25, 0.25], ["Ir", "4d", 0.75, 0.75, 0.75], ["Ge", "4b", 0.5, 0.5, 0.5]], "relaxed_in": "r²SCAN", "starting_structure": "a calculated one from the Alexandria database"}, "ground_state": {"method": "r²SCAN", "program": "our DFT code", "energy_above_hull_meV_per_atom": 44, "magnetic_order": "ferromagnetic"}, "run_times": {"this_property": ["Our DFT code, r²SCAN single point with Bader charges (4 atoms, 16×16×16 k-mesh, spin-polarised): 66 s on 4 vCPUs (Intel Xeon)."]}}